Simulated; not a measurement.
{"formula": "Cu2CdGeTe2Se2", "space_group": "C2", "property": "point defect", "of": {"defect": "Te vacancy"}, "method": {"name": "DD-RSH-CAM supercell at one k-point, with the atoms held where r²SCAN+rVV10 left them after a search in PBEsol, and corrected for its size", "program": "VASP 6.6.1, with our DFT code for the band gap and the permittivities, and pydefect 0.10.1 for the correction", "known_error": "Seven anion vacancies' levels were 0.2 eV from measured ones on average."}, "notes": ["Those differ slightly, which adds to the error of any difference between the runs, and can by itself fail a check.", "The remaining notes are on the crystal's structure and ground state.", "The ground state's two gaps alone don't show whether spin–orbit coupling has inverted the bands.", "r²SCAN+rVV10 puts Cu's and Ag's filled d levels too high, so such a compound's gap is typically 0.6 to 1.1 eV too narrow, and can close."], "caution": "Some of these results are doubtful; see the notes after them.", "structure": {"cell": {"a": 12.835, "b": 5.953, "c": 5.943, "beta": 116.65}, "sites": [["Cu", "4c", 0.2498, 0, 0.2764], ["Cd", "2a", 0, 0.4912, 0], ["Ge", "2b", 0, 0.0285, 0.5], ["Te", "4c", 0.1401, 0.7749, 0.8708], ["Se", "4c", 0.1336, 0.2421, 0.3976]], "relaxed_in": "r²SCAN+rVV10", "starting_structure": "a calculated one from the Open Quantum Materials Database"}, "values": {"host_band_gap_eV": 1.06, "stable_charges": [0], "further_charges_may_be_stable": true, "transition_levels": []}, "ground_state": {"method": "r²SCAN+rVV10", "program": "our DFT code", "energy_above_hull_meV_per_atom": 21, "magnetic_order": "none"}, "notes_on_the_results": {"notes": ["Charges from +2 to 0 were calculated, in a supercell of 48 atoms whose images lie 11.0 Å apart. There, at one mean-value k-point, away from Γ, VASP relaxed six defect structures with PBEsol, and then, with r²SCAN+rVV10, the best at each charge that the defect held. A relaxation stops, often at its first step in the second functional, once it is predicted to gain under 4 meV more in the first or 8 meV in the second, and that gain is counted. One that runs out of steps may have up to 50 meV left. The size correction (after Kumagai and Oba) uses a static permittivity of 12.5 to 13.6 by axis, from our DFT code's perturbation theory with r²SCAN. That functional gives this crystal a direct gap of only 0.20 eV, so the permittivity is a rough one, from a coarse k-mesh that avoids the points of high symmetry.", "VASP then ran DD-RSH-CAM on one of the defect's structures and on the perfect cell, with the atoms held. Those are the states that were stable in r²SCAN or might become so, and the hybrid hasn't tested any other charge. The valence-band top is the perfect cell's highest level, moved by r²SCAN's step from its k-point to the true top, and the gap of 1.1 eV is DD-RSH-CAM's by our DFT code. These values leave out spin–orbit coupling, which narrows the ground state's gap by 0.07 eV. DD-RSH-CAM's share of exact exchange falls from 100% at short range to 7% at long range, which is the inverse of the crystal's electronic permittivity, and is half way between at 0.4 Å. In our tests DD-RSH-CAM gives Cu₂O its measured gap, but makes those of CuCl, CuBr and CuI 0.5 to 0.8 eV too wide.", "The defect is neutral at every Fermi level, with no level found in the gap. No positive state was found to be stable in the gap. No negative state was found to be stable in the gap.", "Counting from the valence-band top, the study from r²SCAN+rVV10's energies, in HSE06's gap of 0.8 eV, has no level in the gap.", "At a charge of 0, its 2 nearest Cu (at first 2.56 Å away) move about 0.5 Å outwards, its nearest Ge (at first 2.61 Å away) moves about 0.6 Å inwards, and its nearest Cd (at first 2.81 Å away) moves about 0.3 Å outwards.", "No run was made at a negative charge, since the search stops where PBEsol shows no level of the defect's own for more electrons, so such a state isn't ruled out."]}, "run_times": {"this_property": ["Our DFT code, r²SCAN DFPT permittivity and Born charges with their ground state (8 atoms, 200 k-points, 9×9×9 k-mesh for the density and further k-points of its own for the field's response): 2.4 min on 16 vCPUs (AMD EPYC).", "Our DFT code, RPA@r²SCAN dielectric matrix at one q-point with its ground state (8 atoms, 4 k-points, 847 empty bands, 150 eV screening cutoff): 24 s on 16 vCPUs (AMD EPYC).", "Our DFT code, DD-RSH-CAM single point (8 atoms, 75 k-points): 2.6 min on 16 vCPUs (AMD EPYC).", "Our DFT code, DD-RSH-CAM's screened stand-in single point with band energies (8 atoms, 75 k-points, bands at 1 k-point): 2.3 min on 16 vCPUs (AMD EPYC).", "Our DFT code, r²SCAN single point, 2 runs (8 atoms): 12 s (48 k-points) and 20 s (200 k-points) on 4 vCPUs (AMD EPYC).", "Our DFT code, r²SCAN single point with band energies (8 atoms, 135 k-points, bands at 179 k-points): 12 s on 16 vCPUs (Intel Xeon).", "Our DFT code, r²SCAN single point with band energies (8 atoms, 135 k-points, bands at 5 k-points): 14 s on 4 vCPUs (AMD EPYC).", "Our DFT code, HSE06 single point with band energies, 2 runs (8 atoms, 75 k-points): 2.1 min (bands at 1 k-point) and 2.5 min (bands at 5 k-points) on 16 vCPUs (AMD EPYC).", "Our DFT code, HSE06 single point (8 atoms, 75 k-points): 99 s on 16 vCPUs (AMD EPYC).", "Our DFT code, r²SCAN single point with band energies (8 atoms, 5×5×5 k-mesh, bands at 4 k-points): 20 s on 4 vCPUs (AMD EPYC).", "Our DFT code, r²SCAN DFPT permittivity and Born charges with their ground state (8 atoms, 42 k-points): 3.2 min on 16 vCPUs (AMD EPYC).", "Our DFT code, r²SCAN DFPT Γ-point phonons with their ground state (8 atoms, 42 k-points): 15 min on 16 vCPUs (AMD EPYC).", "pydefect, finite-size charge corrections, 3 runs: 2 s each on 4 vCPUs (AMD EPYC), summing to 6 s.", "Its runs, timed or not, include those on the perfect crystal, and the semilocal search for the defect's structures."]}}